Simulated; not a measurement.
{"formula": "AuSn2Sb2", "space_group": "Pbam", "property": "orbital make-up of the electronic states", "method": {"name": "r²SCAN+rVV10, with Löwdin's projections of the states", "program": "our DFT code", "known_error": "In our tests on 61 crystals, our DFT code and VASP agreed within 0.05 eV on a centre and 1 point on a share nine times in ten, but another choice of orbitals often changes a share by 10 to 60% of itself, and typically moves a centre by 0.1 eV, or by 0.3 for an early metal's d and 0.7 for a metal's p."}, "notes": ["Our DFT code projects the states on free atoms' orbitals, made orthogonal by Löwdin's method, and our own script averages over energy, so counts and shares are approximate.", "A shell's centre is the mean energy of the middle 80% of its filled states, over all its element's atoms, and its marks are the means around their 10% and 90% points. Its count includes its share of the bonds, so a formally empty shell has one too.", "Energies are from the Fermi level, and states are counted down to −12 eV, or −17 for Sn 5s, Sn 5p, Sb 5s and Sb 5p. A shell may have gaps between its marks, so its centre is a mean and needn't be a level. Weight in a distant band can pull a mark far out, and the centre too.", "Densities of states are of both spins, and are converged to about 5%, except beside narrow peaks and in dips. Those at the Fermi level are averaged over about 0.1 eV, so beside a steep edge they take in its tail.", "The rest of the states lies in shells that aren't named, such as most elements' outer s, or in no orbital, as between the atoms. Most metals' empty p shells aren't projected on, so their neighbours' counts and shares take in part of that weight.", "These states are calculated without spin–orbit coupling, which would split Au 5d, Sb 5p and Sn 5p."], "values": {"filled_shells": {"Au 5d": {"electrons_per_atom": 9.6, "centre_eV": -5.09, "lower_mark_eV": -6.2, "upper_mark_eV": -3.7}, "Sn 5s": {"electrons_per_atom": 1.7, "centre_eV": -6.74, "lower_mark_eV": -10.3, "upper_mark_eV": -2.0}, "Sn 5p": {"electrons_per_atom": 2.3, "centre_eV": -3.52, "lower_mark_eV": null, "upper_mark_eV": -0.6}, "Sb 5s": {"electrons_per_atom": 1.8, "centre_eV": -9.11, "lower_mark_eV": -11.3, "upper_mark_eV": -3.2}, "Sb 5p": {"electrons_per_atom": 3.3, "centre_eV": -3.15, "lower_mark_eV": -7.2, "upper_mark_eV": -0.6}}, "states_at_the_fermi_level_per_eV_per_atom": 0.43, "mean_states_per_eV_per_atom_in_ranges_from_the_fermi_level": {"−1.5 to 0 eV": 0.5, "−0.3 to 0 eV": 0.46, "0 to 0.3 eV": 0.42, "0 to 1.5 eV": 0.42}, "shares_at_the_fermi_level_percent": {"Sb 5p": 40, "Sn 5p": 37, "Sn 5s": 6, "Au 5d": 5, "Sb 5s": 4, "the rest": 7}, "states_at_the_fermi_level_per_eV_per_atom_of_its_element": {"Au 5d": 0.11, "Sn 5s": 0.069, "Sn 5p": 0.4, "Sb 5s": 0.044, "Sb 5p": 0.44}}, "structure": {"cell": {"a": 5.904, "b": 11.233, "c": 3.922}, "sites": [["Au", "2a", 0, 0, 0], ["Sn", "4g", 0.1626, 0.3296, 0], ["Sb", "4h", 0.2374, 0.6231, 0.5]], "relaxed_in": "r²SCAN+rVV10", "starting_structure": "a calculated one from the Alexandria database"}, "ground_state": {"method": "r²SCAN+rVV10", "program": "our DFT code", "energy_above_hull_meV_per_atom": 134, "magnetic_order": "none"}, "notes_on_the_results": {"notes": ["Part of Sn 5p lies far down, among the s bands, which pull its lower mark down to −9.5 eV, so that isn't given as a value.", "Within 1.5 eV of the Fermi level the density of states, per eV and atom and averaged over about 0.1 eV, is highest (0.57) at −1.40 eV. Within 1.5 eV of the Fermi level it is lowest (0.38) at +1.40 eV."]}, "run_times": {"this_property": ["Our DFT code, r²SCAN+rVV10 single point with density of states (10 atoms, 216 k-points, 1,122-point k-mesh for the density of states): 42 s on 16 vCPUs (Intel Xeon)."]}}